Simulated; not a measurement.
{"formula": "La8AuAl2", "space_group": "C2/m", "property": "Mössbauer parameters", "of": {"nucleus": "197Au"}, "method": {"name": "r²SCAN", "program": "dft", "known_error": "Those of linear gold(I) were 11 to 38% too small, and those of square-planar gold(III) up to 1.9 mm/s off, most of all where the measured one is near zero."}, "notes": ["Spin–orbit coupling is left out, which can move the gradients at and beside Au. In our tests it moved some heavy elements' by next to nothing, and Bi's in Bi₂Se₃ by over half.", "The line was fitted to shifts from −1.47 to +2.45 mm/s, so one outside that range may be further off."], "structure": {"cell": {"a": 19.371, "b": 5.355, "c": 6.956, "beta": 104.82}, "sites": [["La", "4i", 0.0944, 0, 0.4532], ["La", "4i", 0.1587, 0, 0.9581], ["La", "4i", 0.289, 0, 0.7262], ["La", "4i", 0.4851, 0, 0.2207], ["Au", "2a", 0, 0, 0], ["Al", "4i", 0.3196, 0, 0.282]], "relaxed_in": "r²SCAN", "starting_structure": "a calculated one from the Alexandria database"}, "values": {"sites": {"Au": {"isomer_shift_mm_per_s": null, "quadrupole_splitting_mm_per_s": -0.67, "Vzz_1e21_V_per_m2": -6.0, "asymmetry": 0.6, "Vzz_axis": "at 82° to its shortest bond (to La)"}}}, "ground_state": {"method": "r²SCAN", "program": "dft", "energy_above_hull_meV_per_atom": 34, "magnetic_order": "none"}, "notes_on_the_results": {"notes": ["The parameters are for atoms at rest. Velocities are for the γ ray of 77.3 keV. The splitting has the sign of eQVzz, for the ground level's tabulated quadrupole moment Q of +547 mb (Stone, IAEA, INDC(NDS)-0833, 2021).", "At Au the isomer shift comes out as +7.29 mm/s.", "By Löwdin's projections in the DFT code, Au's d orbitals hold 9.53 electrons, and dxy + dx²−y² − (dxz + dyz)/2 − dz² is 0.00, with z along the axis of Vzz. These counts move charge from anions to cations, so they compare only between sites with like neighbours, and to about 0.03 electron. A positive imbalance makes Vzz more positive, but uneven p orbitals, which aren't counted, often outweigh it.", "The isomer shift is against a source in Pt, from the density at the nucleus by a straight line that is fitted to the measured shifts of 12 sites. It misses those by nearly a fifth of their range, so the shift isn't given as a value."]}, "run_times": {"this_property": ["r²SCAN single point with electric field gradients (11 atoms, 576 k-points): 2.7 min on 4 vCPUs (Intel Xeon).", "r²SCAN single point with electric field gradients on a coarser k-mesh as a check (11 atoms, 280 k-points): 2.0 min on 4 vCPUs (Intel Xeon).", "r²SCAN single point (11 atoms, 280 k-points): 21 s on 16 vCPUs (AMD EPYC).", "Together these used 24 vCPU-minutes."]}}